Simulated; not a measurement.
{"material": "amorphous SiO₂/largely crystalline HfO₂ with an oxide layer of 75% Ge and 25% Pr", "family": "dipole layers between amorphous silica and largely crystalline hafnia", "design": {"dopant": "Ge", "codopant": "Pr", "share": 25}, "added_cations_1e14_per_cm2": {"Ge": 5.44, "Pr": 1.81}, "method": "Learned potentials made this structure. NEP89 quenched the two films, and PET-MAD relaxed them, and then, with every mass set to 25 u, melted the middle of the stack at 5000 K, held it at 3200 K for 4.5 ps, cooled it to 1400 K in 9 ps and then to 100 K, and relaxed it. r²SCAN in our DFT code at 500 eV (PAW, Γ point, dipole correction) then relaxed it for up to 12 steps, towards 0.12 eV/Å. Atoms tagged 0 stayed where the potentials put them, and those tagged 2 moved as one body. The undoped stacks' and crystalline oxides' values were calculated beforehand in our DFT code, with the same PAW files. A threshold shift is the vacuum step of a blank, which is the same stack with a layer of HfO₂, less this stack's. The learned potential is poor for open 4f shells, so it melted La in place of Pr, and only the DFT relaxation tells the two apart. There Pr is trivalent, with its 4f electrons held in the core, so their levels are left out of the gap.", "check_against_measurements": "This method missed its check: for six elements, differences between mean shifts were 0.32 V off, where 0.25 was allowed and predicting no change gives 0.44. That supports a large change's direction, and not its size. The other quantities are unchecked. No measured shift was compared for Ge. No measured shift was compared for Pr.", "limits": "There is no silicon channel, gate metal or fixed charge, and the layer was put at the interface by hand. The potentials have no explicit long-range electrostatics. PET-MAD's energies favour large dipoles more than r²SCAN's do, so it probably exaggerates differences between layers. The slab's free faces can set its gap. The melt's height is fixed by an assumed volume for each oxide, which the added thickness mostly repeats.", "note": "This is one small glass. Its step scatters from glass to glass by 0.6 to 1.2 V, depending on the layer, so only the mean of many is a prediction. A state's shares are as our DFT code divides it among the atoms, and another division would give other shares.", "caution": "Some of these results are doubtful; see the notes after them.", "zero_of_the_shifts": "The blank only adds HfO₂ to HfO₂, which should shift nothing, yet its vacuum step lies 0.26 ± 0.05 V from that of the stack with no layer, for an unknown cause. So the zero of these shifts is unsure by about that much, and those from the blank were mostly more negative than the measured ones. This layer's mean shift is negative from the blank and positive from the stack with no layer, so the calculation doesn't show which way it moves a threshold.", "threshold_shift_of_all_cells_V": {"mean": -0.194, "standard_error": 0.071, "cells": 126, "mean_from_the_stack_with_no_layer": 0.079}, "r2SCAN": {"vacuum_step_hafnia_less_silica_eV": -2.598, "slab_gap_eV": 3.616, "highest_filled_state_shares": {"O": 0.95, "Si": 0.01, "Hf": 0.01, "Pr": 0.01, "Ge": 0.02}, "lowest_empty_state_shares": {"O": 0.41, "Si": 0.0, "Hf": 0.58, "Pr": 0.0, "Ge": 0.0}, "threshold_shift_V": 0.773, "largest_force_left_eV_per_angstrom": 0.096, "dopants": {"Ge": {"effective_coordination_number": 4.04, "oxygen_bond_angstrom": 1.762, "share_of_its_oxygens_on_Si": 0.5, "share_of_its_oxygens_on_Hf": 0.32}, "Pr": {"effective_coordination_number": 5.28, "oxygen_bond_angstrom": 2.392, "share_of_its_oxygens_on_Si": 0.17, "share_of_its_oxygens_on_Hf": 0.67}}, "Si_O_Si_bridges": 41, "oxygens_on_one_Si": 14, "O_O_bonds": 0}, "structure_from_the_learned_potentials": {"cell_angstrom": [10.5, 10.5, 29.0], "elements": "O Si O O O O O O Si Si O O O Si O O O Si O O Si O O O Si Si O Si Si Si Si O O O O O O Si Si O Si O Si O O O O O Si Si O O O Si O O O Si O O Si O Si O O Si Si O O O O O Hf O O O Hf O O O O O O O O O Hf O Hf O O O O O O O Hf O O O O O Hf O Hf O O O Hf O Hf Hf Hf O O O Hf O Hf Hf O O O Hf Hf O Hf O Hf O O Hf O O O Hf O Hf Hf Hf O Hf O O Pr Ge O O Ge O O O Pr Ge Ge O O O O O O Ge Ge O O O O", "tags": "11000011000111110101000110110001100010001001010111000100100101010110100021211122221122221212212211122111121222221212111121122122212211111212211111111111111111111111111", "positions_angstrom": [[0.394, 4.304, 11.764], [0.835, 1.091, 9.219], [7.84, 9.416, 5.565], [8.157, 5.403, 7.354], [1.144, 0.239, 5.812], [3.814, 4.537, 5.552], [6.946, 8.778, 10.078], [10.094, 10.082, 15.115], [5.002, 1.686, 6.088], [2.759, 5.348, 6.515], [5.724, 2.92, 5.342], [5.477, 0.853, 12.672], [4.69, 10.075, 10.118], [9.831, 0.68, 13.924], [6.913, 6.576, 11.483], [0.722, 8.582, 12.136], [7.448, 3.324, 8.863], [9.512, 4.992, 11.332], [1.737, 1.59, 7.934], [5.624, 8.677, 12.388], [8.158, 5.497, 5.727], [0.932, 2.723, 5.614], [3.029, 6.828, 5.934], [9.298, 4.951, 9.725], [9.794, 8.065, 11.56], [9.995, 9.21, 8.618], [9.8, 8.467, 10.006], [1.555, 3.282, 11.35], [6.322, 9.556, 6.131], [4.019, 7.942, 6.549], [8.679, 4.283, 8.405], [5.004, 5.467, 9.941], [9.747, 6.499, 11.804], [1.177, 5.092, 6.414], [6.14, 9.698, 7.749], [0.122, 8.522, 5.569], [0.286, 0.467, 12.618], [4.744, 5.787, 8.411], [5.435, 4.437, 5.796], [9.903, 0.354, 8.667], [7.268, 6.064, 15.447], [5.652, 0.36, 5.471], [0.051, 3.935, 6.192], [5.301, 4.252, 12.157], [9.838, 3.474, 7.586], [5.093, 2.828, 9.974], [8.956, 8.503, 7.605], [1.987, 2.529, 12.725], [1.394, 10.049, 11.845], [6.231, 2.275, 8.98], [4.578, 7.365, 7.986], [5.369, 8.294, 5.717], [9.338, 4.465, 5.238], [6.953, 8.175, 11.589], [8.583, 6.984, 5.327], [2.973, 9.179, 6.459], [0.829, 2.396, 10.187], [1.333, 9.26, 6.416], [5.412, 1.902, 7.633], [2.921, 4.004, 10.841], [9.041, 8.372, 5.983], [10.498, 1.949, 14.734], [1.845, 1.586, 6.314], [8.406, 8.639, 12.224], [5.596, 4.886, 7.358], [4.529, 4.115, 10.753], [6.14, 9.961, 9.339], [3.397, 1.702, 5.905], [1.445, 10.469, 10.268], [3.217, 5.222, 8.098], [0.969, 8.95, 7.972], [6.674, 5.241, 5.097], [6.513, 7.782, 23.476], [6.636, 2.222, 19.961], [10.469, 6.044, 23.85], [9.916, 4.089, 17.694], [6.373, 9.01, 16.811], [9.352, 2.366, 20.208], [2.411, 9.54, 23.897], [5.216, 9.531, 23.846], [2.73, 4.285, 22.073], [0.01, 4.296, 21.886], [1.921, 1.073, 18.204], [6.505, 5.604, 14.101], [2.412, 6.034, 23.891], [7.985, 0.786, 22.085], [6.511, 0.783, 23.473], [7.657, 9.536, 23.903], [10.14, 4.363, 19.684], [0.016, 0.787, 21.889], [8.986, 9.661, 20.22], [10.461, 2.547, 23.84], [2.735, 0.785, 22.082], [4.179, 5.77, 20.22], [5.266, 7.777, 21.888], [7.988, 7.79, 22.092], [2.883, 9.698, 18.218], [2.365, 1.752, 15.54], [10.333, 7.666, 18.419], [5.259, 4.282, 21.88], [2.405, 2.539, 23.892], [4.676, 8.608, 17.806], [5.099, 0.888, 19.695], [1.294, 3.016, 19.806], [0.802, 0.793, 16.461], [0.018, 7.801, 21.897], [6.333, 7.229, 16.051], [7.982, 4.291, 22.08], [3.85, 6.034, 22.363], [7.652, 2.536, 23.891], [9.1, 6.04, 22.376], [1.262, 4.288, 23.47], [2.896, 4.222, 19.297], [5.265, 0.778, 21.885], [8.242, 8.697, 17.418], [5.214, 6.027, 23.842], [4.763, 7.676, 19.633], [1.943, 6.772, 15.951], [1.024, 7.572, 19.93], [8.454, 7.974, 19.254], [5.21, 2.535, 23.839], [9.349, 6.238, 20.293], [8.286, 0.861, 13.508], [1.268, 7.79, 23.48], [1.262, 0.789, 23.474], [6.626, 7.141, 19.321], [3.851, 9.535, 22.368], [7.657, 6.033, 23.901], [9.095, 2.54, 22.366], [6.184, 2.432, 14.77], [10.467, 9.548, 23.86], [3.846, 2.536, 22.362], [3.999, 2.628, 20.266], [3.239, 4.111, 14.812], [4.166, 9.608, 20.235], [8.142, 1.046, 19.027], [4.348, 0.753, 17.892], [6.508, 4.284, 23.468], [0.648, 1.06, 19.752], [9.104, 9.54, 22.38], [2.736, 7.788, 22.085], [6.025, 4.148, 19.888], [9.95, 0.787, 18.111], [4.919, 4.039, 18.341], [10.409, 7.826, 15.986], [1.654, 2.944, 14.4], [2.507, 4.297, 17.392], [7.694, 2.181, 17.435], [4.624, 10.055, 11.89], [1.691, 9.533, 16.651], [8.786, 6.485, 15.278], [1.425, 9.663, 19.85], [4.6, 2.742, 16.265], [6.604, 0.945, 14.052], [6.754, 5.15, 12.482], [6.31, 10.205, 15.27], [7.15, 4.709, 16.395], [2.762, 7.7, 19.0], [7.836, 4.473, 19.121], [0.76, 4.343, 15.022], [8.245, 4.304, 12.096], [8.202, 3.854, 17.454], [2.146, 5.103, 15.839], [1.368, 5.547, 19.766], [6.863, 0.899, 9.55], [2.936, 10.006, 12.382], [6.644, 10.253, 18.889]]}, "structure_after_r2SCAN": {"cell_angstrom": [10.5, 10.5, 29.0], "elements": "O Si O O O O O O Si Si O O O Si O O O Si O O Si O O O Si Si O Si Si Si Si O O O O O O Si Si O Si O Si O O O O O Si Si O O O Si O O O Si O O Si O Si O O Si Si O O O O O Hf O O O Hf O O O O O O O O O Hf O Hf O O O O O O O Hf O O O O O Hf O Hf O O O Hf O Hf Hf Hf O O O Hf O Hf Hf O O O Hf Hf O Hf O Hf O O Hf O O O Hf O Hf Hf Hf O Hf O O Pr Ge O O Ge O O O Pr Ge Ge O O O O O O Ge Ge O O O O", "tags": "11000011000111110101000110110001100010001001010111000100100101010110100021211122221122221212212211122111121222221212111121122122212211111212211111111111111111111111111", "positions_angstrom": [[0.413, 4.308, 11.75], [0.839, 1.092, 9.213], [7.84, 9.416, 5.565], [8.157, 5.403, 7.354], [1.144, 0.239, 5.812], [3.814, 4.537, 5.552], [6.983, 8.812, 10.067], [10.187, 10.299, 15.095], [5.002, 1.686, 6.088], [2.759, 5.348, 6.515], [5.724, 2.92, 5.342], [5.545, 0.921, 12.615], [4.712, 10.096, 10.112], [9.928, 0.86, 13.867], [6.944, 6.607, 11.416], [0.734, 8.643, 12.159], [7.448, 3.324, 8.863], [9.534, 5.014, 11.324], [1.737, 1.59, 7.934], [5.666, 8.716, 12.38], [8.158, 5.497, 5.727], [0.932, 2.723, 5.614], [3.029, 6.828, 5.934], [9.304, 4.957, 9.721], [9.823, 8.091, 11.565], [9.995, 9.21, 8.618], [9.829, 8.478, 10.012], [1.593, 3.324, 11.296], [6.322, 9.556, 6.131], [4.019, 7.942, 6.549], [8.679, 4.283, 8.405], [5.036, 5.481, 9.933], [9.8, 6.521, 11.786], [1.177, 5.092, 6.414], [6.14, 9.698, 7.749], [0.122, 8.522, 5.569], [0.374, 0.56, 12.582], [4.744, 5.787, 8.411], [5.435, 4.437, 5.796], [9.903, 0.354, 8.667], [7.447, 6.321, 15.315], [5.652, 0.36, 5.471], [0.051, 3.935, 6.192], [5.324, 4.309, 12.163], [9.838, 3.474, 7.586], [5.112, 2.837, 9.992], [8.956, 8.503, 7.605], [2.093, 2.61, 12.672], [1.444, 10.086, 11.829], [6.232, 2.278, 8.978], [4.578, 7.365, 7.986], [5.369, 8.294, 5.717], [9.338, 4.465, 5.238], [6.984, 8.203, 11.571], [8.583, 6.984, 5.327], [2.973, 9.179, 6.459], [0.857, 2.406, 10.172], [1.333, 9.26, 6.416], [5.412, 1.902, 7.633], [2.946, 4.061, 10.782], [9.041, 8.372, 5.983], [10.635, 2.126, 14.65], [1.845, 1.586, 6.314], [8.431, 8.656, 12.223], [5.596, 4.886, 7.358], [4.56, 4.141, 10.75], [6.158, 9.978, 9.331], [3.397, 1.702, 5.905], [1.477, 10.474, 10.248], [3.217, 5.222, 8.098], [0.969, 8.95, 7.972], [6.674, 5.241, 5.097], [6.792, 8.12, 23.387], [6.87, 2.557, 19.873], [10.749, 6.382, 23.76], [10.161, 4.474, 17.614], [6.606, 9.244, 16.715], [9.613, 2.703, 20.124], [2.691, 9.878, 23.808], [5.496, 9.87, 23.757], [3.009, 4.623, 21.984], [0.29, 4.634, 21.797], [2.132, 1.377, 18.086], [6.598, 5.805, 14.042], [2.691, 6.372, 23.802], [8.265, 1.124, 21.996], [6.791, 1.121, 23.384], [7.937, 9.874, 23.814], [10.4, 4.696, 19.595], [0.296, 1.125, 21.8], [9.23, 9.981, 20.137], [10.741, 2.885, 23.751], [3.015, 1.123, 21.992], [4.449, 6.084, 20.112], [5.546, 8.115, 21.799], [8.268, 8.128, 22.003], [3.099, 10.011, 18.102], [2.521, 1.996, 15.476], [10.579, 7.972, 18.334], [5.538, 4.62, 21.791], [2.685, 2.877, 23.802], [4.897, 8.95, 17.719], [5.336, 1.22, 19.583], [1.549, 3.344, 19.698], [0.95, 1.034, 16.37], [0.298, 8.139, 21.808], [6.515, 7.471, 15.969], [8.262, 4.629, 21.991], [4.129, 6.372, 22.274], [7.932, 2.874, 23.802], [9.38, 6.378, 22.287], [1.541, 4.626, 23.38], [3.133, 4.546, 19.177], [5.544, 1.116, 21.796], [8.484, 8.963, 17.331], [5.494, 6.366, 23.752], [4.996, 8.018, 19.532], [2.045, 7.0, 15.801], [1.273, 7.904, 19.838], [8.701, 8.29, 19.169], [5.49, 2.873, 23.75], [9.602, 6.566, 20.208], [8.393, 1.053, 13.43], [1.547, 8.128, 23.39], [1.542, 1.127, 23.385], [6.859, 7.487, 19.213], [4.131, 9.873, 22.279], [7.937, 6.371, 23.812], [9.375, 2.878, 22.277], [6.28, 2.641, 14.65], [10.747, 9.886, 23.771], [4.126, 2.874, 22.273], [4.261, 2.974, 20.18], [3.333, 4.34, 14.677], [4.411, 9.948, 20.15], [8.37, 1.386, 18.966], [4.556, 1.107, 17.798], [6.787, 4.622, 23.379], [0.899, 1.382, 19.648], [9.384, 9.878, 22.291], [3.016, 8.126, 21.996], [6.233, 4.481, 19.764], [10.173, 1.083, 18.049], [5.143, 4.32, 18.209], [10.547, 8.103, 15.939], [1.782, 3.141, 14.306], [2.712, 4.595, 17.28], [7.991, 2.498, 17.36], [4.678, 10.096, 11.881], [1.872, 9.793, 16.577], [8.945, 6.783, 15.088], [1.672, 9.986, 19.761], [4.7, 3.033, 16.169], [6.701, 1.146, 13.951], [6.782, 5.213, 12.454], [6.481, 10.422, 15.196], [7.392, 4.987, 16.294], [3.01, 8.018, 18.912], [8.053, 4.794, 19.018], [0.86, 4.51, 14.964], [8.266, 4.346, 12.104], [8.453, 4.177, 17.359], [2.242, 5.334, 15.709], [1.628, 5.877, 19.677], [6.882, 0.911, 9.543], [2.987, 10.044, 12.369], [6.877, 10.592, 18.784]]}, "notes_on_the_results": {"known_limit": "Where our DFT code holds a lanthanide's 4f shell in the core, it uses pslibrary's PAW files with an added f projector. That projector was set by agreement with VASP, so a repeat in VASP isn't wholly independent. "}, "run_times": ["melt and quench of 2 cells with the learned potential PET-MAD, 64 runs (167 atoms): 2,354 to 7,652 s each on 4 vCPUs (AMD EPYC, Intel Xeon).", "r²SCAN relaxation in our DFT code, 128 runs (167 atoms): 115 to 1,089 s each on 16 vCPUs (AMD EPYC, Intel Xeon).", "HSE06 single point in our DFT code, 4 runs (167 atoms): 449 to 905 s each on 16 vCPUs (AMD EPYC, Intel Xeon)."]}